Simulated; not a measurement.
{"formula": "Sr2Zn4Sn3Ge", "space_group": "P-4m2", "property": "optical response and colour of a metal", "method": {"name": "r²SCAN", "program": "dft", "known_error": "In our tests on 21 metals, its reflectance near 633 nm missed the measured one by 4 percentage points in the median, but by 19 to 28 in copper, TiN and AuAl₂, and in an earlier test by 38 in VN."}, "notes": ["The spectrum is that of independent particles, without local fields or spin–orbit coupling. The free electrons' damping isn't calculated, but taken as 0.1 eV. The transitions between bands are smeared by 0.1 eV, and their lifetimes, which would smooth peaks and dips, are left out.", "A reflectance is a flat surface's at normal incidence, and the colour is that of its mirror reflection in daylight. They and ε are means over polarisations. The film is free-standing and has that mean ε, and the sunlight is AM1.5G. The sphere is far smaller than the wavelength, and a value for a range is a mean over photon energy. The dip is the lowest clear local minimum from 390 to 750 nm, and its place is only rough.", "The lowest plasmon is taken as the first energy at which ε₁ rises through zero with an ε₂ under 2, or under 5 if that zero is sharp. The strongest peak of energy loss can lie far higher. Over 8 eV ε₁ often grazes zero, so the plasmon can be many eV wide, and another zero could have counted. Its energy hasn't been tested against measurement."], "structure": {"cell": {"a": 4.57, "c": 11.188}, "sites": [["Sr", "2g", 0, 0.5, 0.2523], ["Zn", "1a", 0, 0, 0], ["Zn", "1b", 0.5, 0.5, 0], ["Zn", "2g", 0, 0.5, 0.6296], ["Sn", "1c", 0.5, 0.5, 0.5], ["Sn", "2g", 0, 0.5, 0.8646], ["Ge", "1d", 0, 0, 0.5]], "relaxed_in": "r²SCAN", "starting_structure": "a calculated one from the Alexandria database"}, "values": {"unscreened_plasma_energy_of_free_electrons_eV": 4.81, "least_unscreened_plasma_energy_over_polarisations_eV": 1.82, "polarisation_of_plasmon_and_onset": "across c", "lowest_plasmon_eV": 12.43, "interband_onset_eV": null, "reflectance_percent": {"450 nm": 56, "550 nm": 57, "633 nm": 51, "650 nm": 50}, "permittivity_at_633_nm": {"ε1": 12, "ε2": 24}, "dip_in_reflectance": {"wavelength_nm": 740, "reflectance_percent": 45}, "interband_ε2": {"0.5 eV": 39, "0.75 eV": 19, "1 eV": 12, "1.25 eV": 8.8, "1.5 eV": 10, "2 eV": 25, "3 eV": 21, "5 eV": 5.1}, "colour_CIELAB": {"L*": 79, "a*": -3, "b*": 0, "C*": 3}, "sunlight_absorbed_by_an_opaque_piece_percent": 43, "daylight_through_a_10_nm_film_percent": 16, "width_of_hyperbolic_range_eV": 0.43, "absorption_of_a_small_sphere_in_water_um2_per_um3": {"400 to 700 nm": 11, "700 to 1350 nm": 6.3}, "mean_interband_ε2_from_800_to_2500_nm": 15}, "ground_state": {"method": "r²SCAN", "program": "dft", "energy_above_hull_meV_per_atom": 16, "magnetic_order": "none"}, "notes_on_the_results": {"notes": ["The free electrons' plasma energy is 4.81 eV (5.7 across c and 1.8 along c). The plasmon is given for light polarised across c, where the crystal conducts best. That polarisation's ε₁ first rises through zero at 1.56 eV, but with an ε₂ of 10 that is too damped to count as a plasmon. The lowest zero that is sharp, or has little loss, is the plasmon at 12.43 eV.", "Up to 8 eV, the mean ε₂ of the transitions between bands has a local peak of 28 at 2.2 eV. For light polarised across c, the ε₂ of the transitions between bands is already over 1 at 0.3 eV, the lowest energy that is looked at, so no onset is given. A clear window, in which it stays under 1 just above the plasmon, is looked for only where the plasmon lies under 5 eV.", "At 633 nm, depending on the polarisation, it reflects 48% across c and 58% along c, a contrast of 9 points by the unrounded values.", "Between 0.5 and 5 eV, a small sphere of it in water absorbs with its most prominent peak at 1.52 eV, where its cross-section for each volume is 10 μm² per μm³ and ε is −1.7 + 10i for the polarisation that absorbs most. By 5 eV that cross-section has risen further, to 88. The sphere's plasmon needs ε₁ near −3.5 and a small ε₂.", "From 0.80 eV to 1.23 eV the crystal is hyperbolic: ε₁ is negative for one polarisation and positive for another, and in both larger in size than ε₂. The loss matters least at 0.89 eV, where ε is −37 + 22i across c and 12 + 7.3i along c. Its lower end is set by the positive ε₁, and just beyond it ε is 9.3 + 9.5i along c. Its upper end is set by the negative ε₁, and just beyond it ε is −12 + 12i across c."]}, "run_times": {"this_property": ["r²SCAN single point with independent-particle optics (10 atoms, 256 k-points, 128-point k-mesh for the optics, 140 bands, k·p interpolation between the k-points): 2.0 min on 4 vCPUs (AMD EPYC)."]}}